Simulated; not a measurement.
{"formula": "CsCu2I3", "space_group": "Cmcm", "property": "relaxed structure and ground state", "method": {"name": "PBE+D3", "program": "dft", "in_general": "The crystal is relaxed with density functional theory in a plane-wave PAW code, using PBE+D3, with spin. That is PBE, a GGA functional, with the D3(BJ) correction for dispersion forces. DFT starts from a learned potential's guess (PET-MAD or PET-OMat) where that lies near the starting structure, and from the starting structure too where the guess goes far. A few collinear magnetic orders are tried wherever a moment survives, and the relaxation keeps the starting symmetry unless such an order lowers it. All this is at 0 K, for perfectly ordered crystals, without zero-point energy, spin–orbit coupling or a Hubbard U.", "caveats": ["Spin–orbit coupling, which is left out, may narrow this gap. In our tests on 207 iodides, pooled over methods from PBE and r²SCAN to hybrids and G₀W₀, it took 0.2 eV off the gap in the median, and up to 0.5."]}, "values": {"volume_Å3_per_atom": 33.66, "density_g_per_cm3": 5.27, "formation_energy_eV_per_atom": -0.566, "band_gap_eV": 1.9, "least_direct_gap_eV": 1.9, "magnetic_order": "none"}, "structure": {"cell": {"a": 10.157, "b": 13.039, "c": 6.1}, "sites": [["Cs", "4c", 0, 0.161, 0.25], ["Cu", "8e", 0.3698, 0, 0], ["I", "4c", 0, 0.6315, 0.25], ["I", "8g", 0.2226, 0.8817, 0.25]], "relaxed_in": "PBE+D3", "starting_structure": "a measured one from the Crystallography Open Database", "before_relaxation": {"space_group": "Cmcm", "cell": {"a": 10.548, "b": 13.172, "c": 6.097}, "sites": [["Cs", "4c", 0, 0.1722, 0.25], ["Cu", "8e", 0.351, 0, 0], ["I", "4c", 0, 0.6204, 0.25], ["I", "8g", 0.217, 0.881, 0.25]]}}, "measured": ["Measured at an unlisted temperature: a = 10.548 Å, b = 13.172 Å and c = 6.097 Å (Jiang et al., RSC Advances, 2023; COD 7246302). The relaxed volume is 4.6% smaller. In the measured cell, the relaxed fractional coordinates put every atom within 0.20 Å of its measured place. One Cu atom's 3 nearest Cu in the measured crystal lie at a mean of 3.08 Å, and in the relaxed one the same atoms lie at a mean of 2.91 Å. Either the calculation or the measurement may be at fault, since published coordinates are often much less sure than the cell."], "notes_on_the_results": {"notes": ["Relaxed CsCu₂I₃: space group Cmcm, 12 atoms in the primitive cell, 33.66 Å³ per atom, 5.27 g/cm³", "Neighbours: Cs has 10 I at 3.84 to 4.29 Å [2 more I at 5.09 Å]. Cu has 4 I (2 at 2.63 and 2 at 2.65 Å) and 3 Cu (1 at 2.64 and 2 at 3.05 Å) [CuI₄ tetrahedron, angles 104 to 120°]. I1 has 4 Cu at 2.65 Å and 2 Cs at 4.08 Å. I2 has 2 Cu at 2.63 Å (71° apart) and 4 Cs (2 at 3.84, 1 at 4.03 and 1 at 4.29 Å).", "DFT ends in this structure both from the starting structure and from a learned potential's guess.", "Formation energy: −0.566 eV per atom, from bcc Cs (space group Im-3m), fcc Cu (space group Fm-3m) and solid I₂ (space group Cmce).", "Magnetism: no moments survive from a start with parallel spins.", "Band gap (PBE+D3): 1.90 eV, direct, at Γ. Spin–orbit coupling, which is left out, may narrow this gap. In our tests on 207 iodides, pooled over methods from PBE and r²SCAN to hybrids and G₀W₀, it took 0.2 eV off the gap in the median, and up to 0.5."]}, "run_times": {"this_calculation": ["PBE+D3 single point, 3 runs (12 atoms): from 9 s to 20 s (both of those: 24 k-points, spin-polarised) on 4 vCPUs, summing to 40 s.", "PBE+D3 relaxation, 2 runs (12 atoms): 18 s (16 k-points, 8 steps) and 21 s (24 k-points, 9 steps) on 4 vCPUs (AMD EPYC).", "PBE+D3 single point with band energies, 2 runs (12 atoms, 24 k-points): 7 s (bands at 10 k-points) and 13 s (bands at 48 k-points) on 4 vCPUs (AMD EPYC).", "s-dftd3, D3 dispersion energies at several volumes (12 atoms): 1 s on 4 vCPUs (AMD EPYC).", "Together these used 6.7 vCPU-minutes."]}}